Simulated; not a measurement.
{"formula": "Rb3Ce2BiTe6", "space_group": "C2/m", "property": "band gap", "method": {"name": "HSE06, without phonons or spin–orbit coupling", "program": "dft", "known_error": "We have no test on such magnets, and in our tests on 44 magnetic insulators of 3d metals HSE06 missed the measured gap by 0.7 eV on average."}, "notes": ["The least direct gap is taken within one spin.", "HSE06's band edges were sought on its k-mesh, at points where the ground state's bands lie at or near their edges, and where its own levels pointed to a narrower gap. So a place that symmetry doesn't fix is usually taken from those bands, and is only rough.", "Spin–orbit coupling, which is left out, splits a partly filled f shell, and may change this gap markedly.", "Coordinates of k are in the reciprocal axes of the conventional cell.", "The remaining notes are on the crystal's structure and ground state.", "r²SCAN leaves the 4f electron of trivalent Ce at the Fermi level, which can make an insulator a metal. A partly filled 4f shell has several states in r²SCAN, and a calculation can end in one that is up to 0.1 eV per atom above the lowest.", "r²SCAN+rVV10 can choose the wrong magnetic order, or give one to a crystal that really has none."], "caution": "The crystal's structure or ground state is in some doubt; see the notes after the results.", "values": {"band_gap_eV": 2.71, "gap_type": "between opposite spins", "valence_top_at": "Γ", "conduction_bottom_at": "zone-boundary point k = (0, 1, 0)", "least_direct_gap_eV": 2.94, "least_direct_gap_at": "near k = (0, 0.67, 0)", "band_gap_with_spin_orbit_eV": null}, "structure": {"cell": {"a": 8.041, "b": 13.928, "c": 8.84, "beta": 107.66}, "sites": [["Rb", "2a", 0, 0, 0], ["Rb", "4g", 0, 0.3326, 0], ["Ce", "4h", 0, 0.1666, 0.5], ["Bi", "2d", 0, 0.5, 0.5], ["Te", "4i", 0.2399, 0, 0.7073], ["Te", "8j", 0.2336, 0.3353, 0.707]], "relaxed_in": "r²SCAN+rVV10", "starting_structure": "a calculated one from the Alexandria database"}, "ground_state": {"method": "r²SCAN+rVV10", "program": "dft", "energy_above_hull_meV_per_atom": 6, "band_gap_eV": 0.97, "band_gap_with_spin_orbit_eV": 0.82, "magnetic_order": "ferromagnetic", "kind_of_order_is_decided_in_this_method": false}, "notes_on_the_results": {"notes": ["The valence top is in the minority spin, and the conduction bottom in the other.", "HSE06 with spin–orbit coupling isn't set up here for magnets. The change that the coupling makes in r²SCAN+rVV10 would leave a gap of 2.56 eV, but what it does to this partly filled shell there needn't hold in HSE06.", "The remaining notes are on the crystal's structure and ground state.", "The magnetic order is undecided, since the lowest states are too close to rank with confidence.", "The magnetic order is in doubt, since the runs that ranked the orders may have filled the orbitals differently."]}, "run_times": {"this_property": ["HSE06 single point with band energies (12 atoms, 3×3×3 k-mesh, bands at 7 k-points, spin-polarised): 10 min on 16 vCPUs (Intel Xeon)."]}}